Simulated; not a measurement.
{"formula": "CeEu2B2N4", "space_group": "Immm", "property": "magnetic ground state among collinear orders", "method": {"name": "r²SCAN", "program": "dft", "known_error": "On compounds of Ce, Yb and the actinides in our tests, it told rightly whether a magnet has a net moment or is an antiferromagnet in 29 of 41, and gave moments to 30 of 43 that have no magnetic order. Its competing phases and elements may have used any of our builds. Put on one zero, their energies agreed within 0.13 meV per atom in nine of ten, but about one magnetic run in fifty ended in another state."}, "notes": ["The moments are spins alone, and a site's is that within a sphere whose radius is about 0.4 of its atom's shortest bond.", "The polarisation is averaged over about 0.1 eV.", "Eu's filled 4f levels lie too high, and can add states of one spin at the Fermi level, so the polarisation may be far too large.", "r²SCAN leaves the 4f electron of trivalent Ce at the Fermi level, which can make an insulator a metal. A partly filled 4f shell has several states in r²SCAN, and a calculation can end in one that is up to 0.1 eV per atom above the lowest. r²SCAN puts Eu's filled 4f levels too high, which narrows the gap of a compound of divalent Eu or closes it, and its volume can be 5% too small.", "r²SCAN can give a metal moments that are too large, or that the real one lacks, and can choose the wrong order.", "The moment on Ce is the spin alone, without the orbital moment, which opposes the spin and is usually larger."], "caution": "Some of these results are doubtful; see the notes after them.", "values": {"magnetic_order": "ferromagnetic", "kind_of_order_is_decided_in_this_method": false, "net_moment_μB_per_formula_unit": 13.46, "magnetisation_T": 1.33, "site_moments_μB": {"Ce": 0.54, "Eu": 6.41, "N": -0.08}, "spin_polarisation_at_fermi_level_percent": 87, "list_of_orders": [{"order": "parallel spins", "energy_meV_per_magnetic_atom": 0}, {"order": "spins opposed in none of the Ce–Ce pairs at 3.47 Å, half of the Ce–Eu pairs at 3.70 Å, none of the Eu–Eu pairs at 3.73 Å and half of the Ce–Eu pairs at 5.15 Å (0.4 μB on Ce)", "energy_meV_per_magnetic_atom": 4.2}, {"order": "spins opposed in none of the Ce–Ce pairs at 3.47 Å, none of the Ce–Eu pairs at 3.70 Å, half of the Eu–Eu pairs at 3.73 Å and half of the Ce–Eu pairs at 5.15 Å", "energy_meV_per_magnetic_atom": 7.1}, {"order": "spins opposed in all of the Ce–Ce pairs at 3.47 Å, half of the Ce–Eu pairs at 3.70 Å, half of the Eu–Eu pairs at 3.73 Å and all of the Ce–Eu pairs at 5.15 Å (0.4 μB on Ce)", "energy_meV_per_magnetic_atom": 26}]}, "structure": {"cell": {"a": 3.472, "b": 6.237, "c": 10.883}, "sites": [["Ce", "2a", 0, 0, 0], ["Eu", "4j", 0.5, 0, 0.3003], ["B", "4h", 0, 0.1462, 0.5], ["N", "8l", 0, 0.2615, 0.3838]], "relaxed_in": "r²SCAN", "starting_structure": "a calculated one, made by putting other elements into a structure from the Materials Project or the Crystallography Open Database and relaxing it with the learned potential PET-OMat"}, "ground_state": {"method": "r²SCAN", "program": "dft", "energy_above_hull_meV_per_atom": 26}, "notes_on_the_results": {"notes": ["By their coarse meshes of k-points, the list's energies can be several meV off.", "The magnetic order is undecided, since the lowest states are too close to rank with confidence. One of them has opposed spins and no net moment, and the values are for another. The pairs that N bridges at over 140° are Ce–N–Eu at 5.15 Å (172°).", "This is the lowest state found from 13 collinear starts. The list's distances and energies, per Ce or Eu atom, are from rougher runs with fewer k-points, on the structure relaxed from parallel spins. With the two compared states relaxed and with the full k-points, the best other state lies 3.7 meV per Ce or Eu atom higher. The list leaves out further states, from +10.8 up."]}}